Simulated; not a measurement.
{"material": "amorphous Hf₀.₆Mg₀.₄O₁.₃₇N₀.₁₅ on 4H-SiC", "family": "amorphous insulators on GaN and silicon carbide", "design": {"channel": "4H-SiC", "host": "Hf", "guest": "Mg", "share": 0.4, "nitrogen": 0.1}, "what": "one cell of amorphous Hf₀.₆Mg₀.₄O₁.₃₇N₀.₁₅", "formula": "Hf26Mg17N6O60", "method": "Quenched from the melt with the learned potential PET-MAD, which also gave the vibrations, and relaxed with its cell in r²SCAN (our DFT code). The gap with vibrations is from one snapshot, so its difference from the gap at rest is noisy. A gap is at Γ. It passes over one filled level for every 20 anions, and up to as many empty ones that are spread over fewer than ten atoms. The optical permittivity is from r²SCAN in VASP.", "check_against_measurements": {"summary": "Barriers for holes were compared with 18 photoemission values from three groups, mostly of simple oxides on GaN. A change of insulator within one group's values was 0.63 eV off, against 1.03 eV for predicting no change, but among the metal oxides alone it was hardly better than predicting no change. Barriers for electrons failed the same check (1.6 eV off, no better than no change), and oxynitrides, the interface's own dipole and the other properties are unchecked.", "properties": {"barrier for holes": {"bar": "missed, with an error in a change of 0.63 eV, where 0.5 was allowed and predicting no change gives 1.03", "least_change_taken_as_resolved": "0.65 eV"}}, "failed": {"barrier for electrons": "an error in a change of 1.63 eV, against a bar of 0.50 and 1.60 for predicting no change"}}, "known_limit": "Against 12 measured cases on GaN and SiC, ten of this method's conduction edges were within about 0.8 eV, as often high as low. MgO's was about 3 eV too low, and that of an oxide of Al and Ti 1.5 eV too high. So a change in the barrier for electrons between insulators was no better than predicting none.", "caveats": ["By our own rule, a cell is partly crystallised if its cations' strongest Bragg peak is over half a perfect crystal's. Glassy ones have 0.15 to 0.4 of it, and some lie between.", "The hybrid's gaps of these glasses can miss those of real films by about 2 eV either way. Silica's is 9.9 eV against a measured 8.9 (Afanas'ev and Stesmans, 2000), and MgO's barriers on GaN are 2.3 eV for holes and 0.1 for electrons, against a measured 1.2 and 2.8 (Supardan and colleagues, 2019)."], "quench_ps": 13.8, "partly_crystallised": false, "density_g_cm3": 7.315, "optical_permittivity_zz": 3.9, "gap_ev": {"r2scan": 3.846, "hse06": 4.77, "dielectric_dependent_pbe0": 5.563, "dielectric_dependent_pbe0_with_vibrations": 5.113}, "cations": {"Hf": {"anions_around": 6.0, "median_bond_angstrom": 2.095}, "Mg": {"anions_around": 4.941, "median_bond_angstrom": 2.066}}, "largest_force_left_ev_angstrom": 0.042, "structure_from_learned_potential": {"lattice_angstrom": [[11.153, 0.0, 0.0], [0.0, 11.153, 0.0], [0.0, 0.0, 11.153]], "sites_fractional": [["Mg", 0.7119, 0.5551, 0.4242], ["Hf", 0.3333, 0.5775, 0.7203], ["Mg", 0.6541, 0.0156, 0.1507], ["O", 0.6846, 0.5793, 0.6047], ["Hf", 0.9309, 0.0256, 0.4642], ["O", 0.1767, 0.9549, 0.6232], ["Hf", 0.6561, 0.2405, 0.3963], ["O", 0.4271, 0.1281, 0.7476], ["O", 0.1321, 0.6037, 0.9906], ["N", 0.9531, 0.3377, 0.2811], ["O", 0.4382, 0.2582, 0.1741], ["Hf", 0.5433, 0.0333, 0.863], ["O", 0.0729, 0.2045, 0.5081], ["O", 0.846, 0.9661, 0.296], ["O", 0.4223, 0.7379, 0.7286], ["O", 0.0963, 0.9871, 0.377], ["Mg", 0.4695, 0.4096, 0.5431], ["O", 0.8241, 0.1672, 0.4431], ["Hf", 0.926, 0.3282, 0.462], ["Mg", 0.1374, 0.071, 0.2245], ["Hf", 0.444, 0.7606, 0.9281], ["Hf", 0.2475, 0.9162, 0.4568], ["N", 0.048, 0.3343, 0.0532], ["O", 0.0998, 0.5821, 0.2287], ["O", 0.5544, 0.4565, 0.1137], ["O", 0.7601, 0.3396, 0.0373], ["O", 0.6922, 0.5823, 0.9107], ["Hf", 0.2271, 0.2583, 0.4372], ["Hf", 0.089, 0.1596, 0.9499], ["O", 0.0017, 0.4792, 0.842], ["O", 0.7724, 0.9271, 0.0318], ["Mg", 0.0428, 0.8879, 0.7314], ["O", 0.8515, 0.7571, 0.1905], ["O", 0.8527, 0.5355, 0.0999], ["Mg", 0.7172, 0.3985, 0.6416], ["O", 0.3686, 0.9319, 0.8796], ["Mg", 0.3599, 0.1516, 0.0601], ["O", 0.1816, 0.7408, 0.4536], ["Hf", 0.836, 0.4724, 0.9256], ["O", 0.394, 0.586, 0.9023], ["Hf", 0.739, 0.7696, 0.9333], ["Hf", 0.0463, 0.6429, 0.5282], ["O", 0.3836, 0.8473, 0.3508], ["O", 0.9865, 0.0982, 0.1353], ["O", 0.2644, 0.2515, 0.9384], ["N", 0.5422, 0.0952, 0.029], ["Mg", 0.6814, 0.5795, 0.1333], ["Hf", 0.4191, 0.4259, 0.23], ["O", 0.6454, 0.651, 0.2918], ["O", 0.6365, 0.7894, 0.4964], ["O", 0.8874, 0.3096, 0.6419], ["O", 0.3837, 0.6108, 0.2559], ["Hf", 0.2008, 0.8876, 0.9839], ["Mg", 0.1008, 0.1121, 0.6661], ["O", 0.5829, 0.7218, 0.0595], ["O", 0.4056, 0.578, 0.5437], ["O", 0.7025, 0.1931, 0.2134], ["O", 0.585, 0.2691, 0.5721], ["O", 0.2155, 0.0562, 0.0675], ["N", 0.9711, 0.7291, 0.6631], ["O", 0.5256, 0.3801, 0.3716], ["Mg", 0.0518, 0.3919, 0.6976], ["Hf", 0.7956, 0.7383, 0.6118], ["O", 0.2684, 0.4461, 0.1091], ["O", 0.2634, 0.4271, 0.3644], ["Hf", 0.3751, 0.2972, 0.7938], ["Hf", 0.4773, 0.7617, 0.2119], ["Hf", 0.9165, 0.9277, 0.1346], ["O", 0.1692, 0.5982, 0.6583], ["O", 0.3399, 0.2821, 0.5869], ["O", 0.903, 0.1737, 0.9362], ["O", 0.6867, 0.0989, 0.7783], ["O", 0.0808, 0.2352, 0.783], ["O", 0.5028, 0.3166, 0.9169], ["Hf", 0.5926, 0.27, 0.0714], ["Mg", 0.3122, 0.8818, 0.7203], ["Hf", 0.9869, 0.6616, 0.1054], ["Mg", 0.5296, 0.9144, 0.4307], ["O", 0.6095, 0.8879, 0.265], ["O", 0.7554, 0.8051, 0.7651], ["O", 0.7557, 0.3916, 0.4519], ["Mg", 0.543, 0.4866, 0.8939], ["N", 0.3439, 0.79, 0.0802], ["O", 0.1786, 0.7906, 0.8278], ["O", 0.9087, 0.6946, 0.9346], ["O", 0.7549, 0.3571, 0.8093], ["O", 0.4688, 0.4439, 0.7244], ["Hf", 0.839, 0.1851, 0.7711], ["Hf", 0.1655, 0.4308, 0.9515], ["Hf", 0.7604, 0.8001, 0.3438], ["Mg", 0.535, 0.6884, 0.5963], ["O", 0.9384, 0.0476, 0.6526], ["O", 0.038, 0.4579, 0.5235], ["O", 0.8621, 0.6578, 0.4402], ["O", 0.3138, 0.1022, 0.4384], ["N", 0.0669, 0.8349, 0.099], ["O", 0.8415, 0.8801, 0.5002], ["Hf", 0.1149, 0.3989, 0.2217], ["Hf", 0.4511, 0.127, 0.5647], ["O", 0.5853, 0.8631, 0.8836], ["O", 0.4126, 0.9442, 0.5725], ["Hf", 0.8909, 0.2568, 0.1311], ["Mg", 0.2522, 0.6321, 0.1245], ["Mg", 0.0541, 0.6563, 0.8195], ["Mg", 0.2978, 0.6104, 0.4096], ["O", 0.189, 0.2315, 0.2655], ["O", 0.5678, 0.0866, 0.4311], ["O", 0.0909, 0.0013, 0.8674], ["O", 0.2382, 0.4221, 0.7827]]}, "structure_after_r2scan": {"lattice_angstrom": [[10.986, -0.136, -0.219], [-0.136, 11.322, -0.064], [-0.219, -0.064, 11.136]], "sites_fractional": [["Mg", 0.692, 0.5412, 0.4109], ["Hf", 0.3278, 0.5772, 0.7208], ["Mg", 0.6643, 0.0147, 0.1545], ["O", 0.6641, 0.5578, 0.5866], ["Hf", 0.9284, 0.0264, 0.4627], ["O", 0.1711, 0.955, 0.6183], ["Hf", 0.6571, 0.2405, 0.3941], ["O", 0.4244, 0.1331, 0.7461], ["O", 0.1304, 0.5998, 0.9904], ["N", 0.9671, 0.3306, 0.2813], ["O", 0.4498, 0.2592, 0.1843], ["Hf", 0.5453, 0.0377, 0.8618], ["O", 0.0767, 0.2039, 0.5113], ["O", 0.8346, 0.9723, 0.2945], ["O", 0.4133, 0.7408, 0.7312], ["O", 0.0915, 0.9853, 0.3694], ["Mg", 0.4842, 0.4257, 0.5507], ["O", 0.8223, 0.1664, 0.4419], ["Hf", 0.9308, 0.3269, 0.4586], ["Mg", 0.1487, 0.0757, 0.2271], ["Hf", 0.4447, 0.769, 0.9238], ["Hf", 0.2442, 0.9152, 0.4547], ["N", 0.0437, 0.3355, 0.0501], ["O", 0.1178, 0.5847, 0.23], ["O", 0.5543, 0.458, 0.1119], ["O", 0.7653, 0.3409, 0.0421], ["O", 0.6899, 0.5698, 0.928], ["Hf", 0.229, 0.2599, 0.4372], ["Hf", 0.0862, 0.1569, 0.9541], ["O", 0.9981, 0.4799, 0.8392], ["O", 0.7811, 0.9095, 0.0367], ["Mg", 0.0423, 0.8889, 0.7298], ["O", 0.8804, 0.7587, 0.2168], ["O", 0.8608, 0.5409, 0.1077], ["Mg", 0.7245, 0.3958, 0.6388], ["O", 0.3733, 0.9376, 0.878], ["Mg", 0.3639, 0.1607, 0.0579], ["O", 0.1766, 0.7407, 0.4606], ["Hf", 0.8397, 0.4691, 0.9323], ["O", 0.3858, 0.593, 0.9063], ["Hf", 0.7313, 0.7558, 0.9259], ["Hf", 0.0408, 0.6451, 0.5364], ["O", 0.3778, 0.8477, 0.3464], ["O", 0.9935, 0.0954, 0.1349], ["O", 0.2598, 0.2517, 0.9331], ["N", 0.5495, 0.0991, 0.0293], ["Mg", 0.6845, 0.5805, 0.1265], ["Hf", 0.424, 0.4279, 0.2323], ["O", 0.6472, 0.6556, 0.2817], ["O", 0.6309, 0.7862, 0.4948], ["O", 0.8864, 0.3113, 0.6364], ["O", 0.3891, 0.6111, 0.2534], ["Hf", 0.2052, 0.8935, 0.9842], ["Mg", 0.1007, 0.1117, 0.6754], ["O", 0.5846, 0.7229, 0.0524], ["O", 0.3943, 0.5811, 0.5488], ["O", 0.7102, 0.1957, 0.2149], ["O", 0.5903, 0.2744, 0.5684], ["O", 0.2212, 0.0601, 0.0694], ["N", 0.9597, 0.7317, 0.67], ["O", 0.5384, 0.4026, 0.3753], ["Mg", 0.0482, 0.3922, 0.6969], ["Hf", 0.787, 0.7275, 0.6028], ["O", 0.2734, 0.4436, 0.103], ["O", 0.269, 0.4275, 0.3621], ["Hf", 0.3725, 0.299, 0.79], ["Hf", 0.4778, 0.7637, 0.2119], ["Hf", 0.9245, 0.9243, 0.1436], ["O", 0.1573, 0.6063, 0.6754], ["O", 0.3487, 0.2867, 0.5834], ["O", 0.8962, 0.1647, 0.94], ["O", 0.6859, 0.0985, 0.7683], ["O", 0.0595, 0.2364, 0.7884], ["O", 0.4979, 0.316, 0.9226], ["Hf", 0.5975, 0.2722, 0.0749], ["Mg", 0.3085, 0.8848, 0.7185], ["Hf", 0.9974, 0.6642, 0.1111], ["Mg", 0.5283, 0.9157, 0.4336], ["O", 0.6084, 0.8895, 0.2662], ["O", 0.6962, 0.7385, 0.7508], ["O", 0.7645, 0.3888, 0.4368], ["Mg", 0.5292, 0.4889, 0.915], ["N", 0.3472, 0.7927, 0.0759], ["O", 0.175, 0.7982, 0.8304], ["O", 0.9038, 0.6915, 0.936], ["O", 0.7631, 0.3537, 0.8097], ["O", 0.4654, 0.4478, 0.7346], ["Hf", 0.8432, 0.188, 0.7686], ["Hf", 0.1592, 0.4276, 0.9452], ["Hf", 0.76, 0.8002, 0.3424], ["Mg", 0.5377, 0.6899, 0.6129], ["O", 0.9335, 0.0502, 0.65], ["O", 0.0395, 0.4628, 0.5242], ["O", 0.8536, 0.6481, 0.4487], ["O", 0.3102, 0.1038, 0.4384], ["N", 0.0711, 0.8376, 0.091], ["O", 0.8461, 0.8751, 0.498], ["Hf", 0.1223, 0.4015, 0.2195], ["Hf", 0.4543, 0.1308, 0.5646], ["O", 0.5934, 0.8736, 0.8847], ["O", 0.4112, 0.9476, 0.5721], ["Hf", 0.8936, 0.2487, 0.1325], ["Mg", 0.2657, 0.6255, 0.1095], ["Mg", 0.0504, 0.6595, 0.8252], ["Mg", 0.2892, 0.611, 0.4004], ["O", 0.1998, 0.2359, 0.2612], ["O", 0.5667, 0.0878, 0.4314], ["O", 0.0985, 0.0107, 0.8569], ["O", 0.2306, 0.4167, 0.7739]]}, "run_times": ["r²SCAN and HSE06 on the channel's crystal in our DFT code (8 atoms): 8 s on 16 vCPUs (Intel Xeon).", "melt, quench and vibrations of the glass with PET-MAD, 6 runs (109 atoms): 982 to 1,093 s each on 4 vCPUs (Intel Xeon).", "r²SCAN relaxation of the glass in our DFT code, 6 runs (109 atoms): 286 to 895 s each on 16 vCPUs (Intel Xeon).", "levels of the glass in our DFT code, once with HSE06 and twice with dielectric-dependent PBE0, 6 runs (109 atoms): 573 to 1,257 s each on 16 vCPUs (Intel Xeon).", "melt and quench of the insulator on the channel with PET-MAD, 10 runs (280 atoms): 1,103 to 1,906 s each on 16 vCPUs (AMD EPYC, Intel Xeon).", "r²SCAN relaxation of the stack in our DFT code, 10 runs (376 atoms): 201 to 757 s each on 16 vCPUs (Intel Xeon)."]}